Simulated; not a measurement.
{"material": "amorphous Sb₂₅Ag₅Se₅₀Te₂₀", "nominal_atomic_percent": {"Ag": 5.0, "Sb": 25.0, "Se": 50.0, "Te": 20.0}, "how_its_cells_were_made": "The learned potential PET-MAD-S 1.6 cooled 6 melts of about 100 atoms (starting temperature 900 to 1000 K) at 7.4 to 7.9 K/ps, under 1 GPa and with its pressure corrected to DFT's, to 45% of their starting temperature, and then to 300 K in a few ps. VASP, in r²SCAN+rVV10 without spin, then relaxed each glass's atoms and volume at 0 K. The melts were cooled under a load, which was chosen to bring six trial glasses near their measured densities. So fast a quench leaves more disorder than a real glass has, and the composition may really crystallise or unmix.", "cell": "Number 5 of 6. One cell's values scatter about the glass's.", "atoms_in_the_cell": {"Ag": 5, "Sb": 25, "Se": 50, "Te": 20}, "structure": {"method": "A learned potential's quench, last relaxed in r²SCAN+rVV10 by our DFT code.", "cubic_cell_side_angstrom": 14.483, "positions_angstrom": {"Ag": [[8.69, 12.81, 1.58], [13.47, 9.91, 10.87], [7.26, 9.64, 12.51], [12.5, 2.16, 8.06], [4.14, 9.53, 11.31]], "Sb": [[8.89, 4.97, 10.2], [2.25, 3.57, 7.72], [6.07, 2.18, 7.71], [1.97, 11.67, 8.97], [11.26, 7.98, 0.6], [5.94, 11.44, 1.5], [10.67, 11.74, 13.23], [6.56, 7.94, 7.45], [14.19, 2.39, 4.65], [4.62, 14.06, 9.96], [9.14, 9.18, 5.01], [13.91, 5.63, 2.29], [3.57, 0.77, 4.98], [5.06, 5.94, 10.3], [8.54, 10.58, 8.96], [3.37, 8.57, 2.31], [1.37, 7.94, 13.29], [13.63, 4.7, 10.44], [3.21, 4.6, 3.18], [6.59, 1.67, 0.85], [3.12, 14.13, 0.76], [7.41, 4.37, 3.77], [11.03, 13.73, 9.37], [13.37, 6.93, 6.58], [13.65, 12.18, 1.16]], "Se": [[4.54, 11.38, 9.43], [1.47, 9.99, 11.73], [1.81, 8.18, 4.39], [12.17, 5.4, 8.36], [7.31, 11.16, 5.48], [6.32, 8.25, 10.27], [9.96, 13.48, 3.8], [5.27, 14.48, 2.36], [0.37, 11.47, 5.67], [1.97, 12.9, 2.89], [0.67, 13.0, 13.54], [10.69, 11.37, 7.64], [0.38, 2.64, 13.7], [2.05, 14.0, 10.12], [10.21, 2.38, 0.02], [11.53, 13.5, 0.53], [8.57, 4.24, 14.44], [8.28, 13.04, 10.2], [9.21, 8.06, 7.54], [9.09, 2.42, 10.77], [13.42, 3.02, 2.11], [12.51, 9.88, 13.65], [0.46, 4.74, 5.46], [13.5, 13.92, 8.35], [1.94, 3.44, 11.98], [4.84, 3.02, 5.57], [0.31, 2.68, 9.3], [1.83, 5.44, 1.15], [8.97, 5.48, 1.87], [6.77, 4.54, 11.64], [4.2, 2.65, 9.45], [0.69, 8.03, 8.39], [4.18, 11.95, 14.1], [1.69, 1.21, 6.76], [5.34, 14.16, 7.39], [2.22, 2.17, 3.07], [6.17, 5.43, 7.87], [4.78, 1.4, 13.22], [10.43, 5.9, 12.06], [4.24, 10.8, 3.37], [3.86, 8.51, 7.67], [2.47, 12.21, 6.43], [14.42, 14.17, 2.66], [5.4, 4.33, 1.8], [8.12, 1.88, 3.32], [1.47, 9.54, 0.93], [11.39, 1.83, 10.55], [9.7, 9.68, 11.18], [12.9, 5.97, 14.45], [12.33, 12.47, 11.27]], "Te": [[11.12, 2.29, 5.76], [12.79, 8.59, 2.97], [4.14, 7.44, 13.16], [8.5, 13.36, 5.86], [11.1, 6.49, 4.45], [1.41, 6.33, 10.13], [11.47, 11.1, 3.76], [9.59, 4.56, 6.16], [6.62, 12.38, 12.18], [3.92, 3.81, 13.53], [11.26, 7.72, 10.35], [13.81, 0.57, 12.75], [6.7, 7.67, 4.53], [10.72, 2.41, 2.52], [3.45, 6.87, 5.84], [13.3, 13.49, 5.84], [8.19, 14.2, 13.75], [6.83, 8.83, 0.62], [12.64, 9.65, 8.18], [9.17, 10.02, 1.9]]}}, "density": {"method": "The volume that VASP's r²SCAN+rVV10 gave after the learned potential's quench.", "known_error": "It was about 4% under the measured density in 32 chalcogenide glasses and films.", "g_per_cm3": 5.51}, "thermal_conductivity": {"method": "Calculated by the harmonic theory of Allen and Feldman, in r²SCAN+rVV10 without spin, by our plane-wave PAW DFT code. That relaxed the cell's atoms again at its volume, to 0.003 eV/Å, and found its force constants by perturbation theory, at 420 eV and Γ. They were interpolated to 4×4×4 wavevectors. The long-ranged forces of the Born charges are left out in this cell, where the filled and empty levels at that k-point, which may be a defect's, lie within 0.5 eV, and the levels there are smeared by 0.05 eV. A mode's diffusivity sums its couplings to the others by the heat flux, and we gave that sum's delta function a Gaussian's standard deviation of 0.31 meV, which is four spacings of the lower half of the modes. The modes have Bose–Einstein statistics, and the structure is frozen at every temperature. Anharmonicity, the long free paths of sound waves, any electrons' heat and a film's interfaces are left out.", "known_error": "It usually reads low, and it failed its check on changes. For about 35 chalcogenide glasses and films at room temperature, it gave a median of about 0.75 of the measured value, and 0.6 to 1.15 for eight in ten. Most bulk selenides read about 0.7, as did Ge₂Sb₂Te₅, the best-measured film, while one laboratory's films and two Te-rich glasses mostly read high. It followed the changes among bulk Ge–Ga–Se glasses, but among like tellurides it did worse than assuming none. Other temperatures are unchecked, and many such glasses soften or crystallise below 600 K.", "at_300_k_w_per_m_k": 0.171, "along_x_y_and_z_at_300_k_w_per_m_k": [0.18, 0.166, 0.166], "by_temperature_w_per_m_k": {"100 K": 0.157, "150 K": 0.165, "200 K": 0.168, "250 K": 0.17, "300 K": 0.171, "400 K": 0.172, "500 K": 0.172, "600 K": 0.172}}, "run_times": ["r²SCAN+rVV10 relaxation, perturbation theory and Allen–Feldman sums in our DFT code (100 atoms): 3,913 s on 16 vCPUs (AMD EPYC)."]}